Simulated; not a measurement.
{"formula": "NaPu(SO4)2", "space_group": "I-4", "property": "band gap", "method": {"name": "HSE06, without phonons or spin–orbit coupling", "program": "dft", "known_error": "We have no test on such magnets, and in our tests on four magnetic dioxides of actinides HSE06 missed the measured gap by 0.3 eV on average."}, "notes": ["The least direct gap is taken within one spin.", "Spin–orbit coupling, which is left out, splits a partly filled f shell, and may change this gap markedly.", "Coordinates of k are in the reciprocal axes of the conventional cell.", "The remaining notes are on the crystal's structure and ground state.", "A partly filled 5f shell has several states in r²SCAN, and a calculation can end in one that is up to 0.1 eV per atom above the lowest, with another gap and another ranking of the magnetic orders.", "r²SCAN puts the filled 5f levels of plutonium too high and the empty ones too low, so the real gap may be much wider than r²SCAN's, as it was by 1.5 to 2 eV in our tests of three dioxides.", "r²SCAN can choose the wrong magnetic order, or give one to a crystal that really has none."], "caution": "The crystal's structure or ground state is in some doubt; see the notes after the results.", "values": {"band_gap_eV": 3.55, "gap_type": "indirect", "valence_top_at": "zone-boundary point k = (0.5, 0.5, 0)", "conduction_bottom_at": "Γ", "least_direct_gap_eV": 3.62, "least_direct_gap_at": "zone-boundary point k = (0.5, 0.5, 0)", "band_gap_with_spin_orbit_eV": null}, "structure": {"cell": {"a": 4.929, "c": 11.542}, "sites": [["Na", "2a", 0, 0, 0], ["Pu", "2c", 0, 0.5, 0.25], ["S", "2b", 0, 0, 0.5], ["S", "2d", 0, 0.5, 0.75], ["O", "8g", 0.1019, 0.2694, 0.8201], ["O", "8g", 0.0995, 0.7731, 0.4272]], "relaxed_in": "r²SCAN", "starting_structure": "a calculated one from the Open Quantum Materials Database"}, "ground_state": {"method": "r²SCAN", "program": "dft", "energy_above_hull_meV_per_atom": 0, "band_gap_eV": 0.83, "band_gap_with_spin_orbit_eV": 0.72, "magnetic_order": "ferromagnetic", "kind_of_order_is_decided_in_this_method": false}, "notes_on_the_results": {"notes": ["Both edges belong to the majority spin.", "HSE06 with spin–orbit coupling isn't set up here for magnets. The change that the coupling makes in r²SCAN would leave a gap of 3.44 eV, but what it does to this partly filled shell there needn't hold in HSE06.", "The remaining notes are on the crystal's structure and ground state.", "The ground state's moments on plutonium are the spins alone, without the orbital moments that spin–orbit coupling brings. The real moments on plutonium, and their order, may be quite different, or they may vanish.", "The magnetic order is undecided, since the lowest states are too close to rank with confidence.", "The gap depends on the order: in r²SCAN and on the same k-points, another state, with opposed spins and no net moment, has a gap that is 0.06 eV wider.", "A distortion to a lower symmetry strains the crystal by up to 2.3% and shifts atoms by up to 0.10 Å, which is averaged out in the structure that is given."]}, "run_times": {"this_property": ["HSE06 single point with band energies, 2 runs (12 atoms, 45 k-points, bands at 6 k-points, spin-polarised): 1.7 to 7.9 min each on 16 vCPUs.", "PBEsol+U single point, 2 runs (12 atoms, 3×3×3 k-mesh, spin-polarised): 11 to 21 s each on 4 vCPUs (Intel Xeon).", "PBEsol+U search for the lowest filling of the orbitals (12 atoms, 3×3×3 k-mesh, spin-polarised, light settings): 35 s on 4 vCPUs (Intel Xeon).", "Together these used 2.6 vCPU-hours."]}}